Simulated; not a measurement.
{"formula": "Ba4MgTa10O30", "space_group": "Imm2", "property": "band gap", "method": {"name": "HSE06, without phonons or spin–orbit coupling, but for the values that name the coupling", "program": "dft"}, "notes": ["Whether the gap is direct is left open, since the calculated cell is nearly 2 copies of a smaller one, whose bands it folds together.", "The change that spin–orbit coupling makes to the gap is from HSE06 made self-consistent with it."], "values": {"band_gap_eV": 4.07, "gap_type": null, "least_direct_gap_eV": null, "band_gap_with_spin_orbit_eV": 4.06}, "structure": {"cell": {"a": 7.791, "b": 10.221, "c": 15.199}, "sites": [["Ba", "2a", 0, 0, 0], ["Ba", "2a", 0, 0, 0.4102], ["Ba", "2b", 0, 0.5, 0.4898], ["Ba", "2b", 0, 0.5, 0.8972], ["Mg", "2a", 0, 0, 0.6753], ["Ta", "4c", 0.2509, 0, 0.2012], ["Ta", "8e", 0.2489, 0.3128, 0.072], ["Ta", "8e", 0.2504, 0.3164, 0.3235], ["O", "2a", 0, 0, 0.1827], ["O", "2b", 0, 0.5, 0.721], ["O", "4c", 0.2349, 0, 0.8722], ["O", "4c", 0.2838, 0, 0.5365], ["O", "4d", 0, 0.1396, 0.5711], ["O", "4d", 0, 0.198, 0.8475], ["O", "4d", 0, 0.2948, 0.0791], ["O", "4d", 0, 0.3353, 0.33], ["O", "8e", 0.2124, 0.1343, 0.7039], ["O", "8e", 0.2203, 0.3695, 0.6082], ["O", "8e", 0.2325, 0.2468, 0.4543], ["O", "8e", 0.2296, 0.1302, 0.2969]], "relaxed_in": "r²SCAN", "starting_structure": "a calculated one from the Materials Project"}, "ground_state": {"method": "r²SCAN", "program": "dft", "energy_above_hull_meV_per_atom": 18, "band_gap_eV": 3.09, "band_gap_with_spin_orbit_eV": 3.07, "magnetic_order": "none"}, "notes_on_the_results": {"on_the_method": {"known_error": "In our tests on 35 oxides of early transition metals to which it gave over 4 eV, HSE06's gap was always wider than the measured one, mostly an edge of absorption, by 1.0 eV on average."}}, "run_times": {"this_property": ["HSE06 single point with band energies, 2 runs (45 atoms, 16 k-points): 72 s (bands at 2 k-points) and 85 s (bands at 5 k-points) on 16 vCPUs (AMD EPYC).", "HSE06+SOC single point with band energies (45 atoms, 16 k-points, bands at 2 k-points): 6.1 min on 32 vCPUs (AMD EPYC).", "Together these used 4.0 vCPU-hours."]}}